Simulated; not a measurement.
{"formula": "La4Se7S", "space_group": "P1", "property": "refractive index and optical absorption", "method": {"name": "r²SCAN+rVV10 by independent particles, moved to HSE06's gap, without excitons, local fields, phonons or spin–orbit coupling", "program": "dft", "known_error": "In our tests on 54 crystals with direct gaps over 1.2 eV, it missed the refractive index measured below the gap by 3% on average, while Abbe numbers were about a quarter too high, and absorption near the edge was often only half the measured."}, "notes": ["Local fields, which are strong in a molecule or a molecular ion, would lower the index most along its bonds, and can halve the birefringence. r²SCAN+rVV10 misplaces the f levels of La, so the transitions from or to them are unreliable."], "caution": "The crystal's structure or ground state is in some doubt; see the notes after the results.", "values": {"refractive_index_at_long_wavelengths": 3.28, "electronic_permittivity": 10.7, "refractive_index_at_589_nm": 3.98, "refractive_index_at_589_nm_by_polarisation": {"nearly perpendicular to the ab plane": 3.08, "at 6° from b": 4.25, "nearly perpendicular to the bc plane": 4.67}, "birefringence_at_long_wavelengths": 0.873, "birefringence_at_589_nm": 1.588, "abbe_number": null, "onset_of_direct_absorption_at_1_per_μm_eV": 1.72, "onset_above_band_gap_eV": 1.17, "onset_of_direct_absorption_at_10_per_μm_eV": 1.78, "direct_absorption_at_589_nm_per_μm": 31, "efficiency_of_an_ideal_solar_cell_0.5_μm_thick_by_direct_absorption_percent": 5.4}, "structure": {"cell": {"a": 4.236, "b": 8.482, "c": 8.53, "alpha": 89.85, "beta": 89.99, "gamma": 89.98}, "sites": [["La", "1a", 0, 0, 0], ["La", "1a", 0.0504, 0.5001, 0.9901], ["La", "1a", 0.4929, 0.2509, 0.5527], ["La", "1a", 0.5628, 0.7401, 0.5527], ["Se", "1a", 0.0188, 0.9987, 0.6403], ["Se", "1a", 0.1042, 0.7542, 0.2766], ["Se", "1a", 0.459, 0.9887, 0.2742], ["Se", "1a", 0.5191, 0.2483, 0.9088], ["Se", "1a", 0.5349, 0.7473, 0.9086], ["Se", "1a", 0.5988, 0.49, 0.2709], ["Se", "1a", 0.9531, 0.2584, 0.277], ["S", "1a", 0.0377, 0.499, 0.6393]], "relaxed_in": "r²SCAN+rVV10", "starting_structure": "a calculated one from the Materials Project"}, "ground_state": {"method": "r²SCAN+rVV10", "program": "dft", "energy_above_hull_meV_per_atom": 4, "magnetic_order": "none"}, "notes_on_the_results": {"notes": ["Every transition is moved up by 0.34 eV, which makes the least direct gap 1.29 eV, as in HSE06. The band gap in HSE06 is 0.55 eV, and without phonons nothing is absorbed between the two.", "The transition across r²SCAN+rVV10's least direct gap, at Γ, is forbidden or nearly so: its Kane energy 2|p|²/m is under 0.01 eV. The first transition at that point whose mean Kane energy is 1 eV or more lies 1.65 eV higher.", "Direct absorption that is under 1 per μm, but can still matter in a thick piece, begins at the least direct gap of 1.29 eV.", "Some polarisation reaches 1 per μm at 1.71 eV, and at 2.14 eV all of them do, a spread of 0.43 eV. The first polarisation lies at 32° from b and the last along c, 90° apart.", "Up to 8 eV, the mean ε₂, smoothed, has peaks of 12 at 2.1 eV, 10 at 4.4 eV and 10 at 6.0 eV.", "Light of 589 nm lies above the direct gap, so the index there is the real part of a complex one, which we haven't tested and which can change fast with the wavelength. The mean index doesn't rise from 656 nm to 486, where it is 4.53 and 3.25, so it has no Abbe number.", "Sunlight (AM1.5G) offers 64.7 mA/cm² above the band gap of 0.55 eV, of which a film 500 nm thick on a mirror, with no reflection at its front, absorbs 22.3 by direct transitions. With only the radiative loss of a perfect absorber with that gap, a film's efficiency would be 5.4%. With so indirect a gap a real film also absorbs with a phonon's help, as silicon does, and could be far more efficient.", "The onsets share the error of HSE06's gap. In our tests on 27 semiconductors to which it gave under 1 eV, HSE06 missed the measured gap by 0.2 eV on average.", "The remaining notes are on the crystal's structure and ground state.", "In r²SCAN+rVV10, a gap as narrow as this crystal's is often half the real one, or less."]}, "run_times": {"this_property": ["HSE06 single point with band energies (12 atoms, 63 k-points, bands at 3 k-points): 49 s on 32 vCPUs (AMD EPYC).", "r²SCAN+rVV10 single point with independent-particle optics, 2 runs (12 atoms, 108 k-points): 49 s (1 k-point for the optics, 67 empty bands) and 25 min (104 empty bands) on 16 vCPUs (AMD EPYC).", "Together these used 7.4 vCPU-hours."]}}